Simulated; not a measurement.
{"formula": "Pr2ThS5", "space_group": "Pnma", "property": "orbital make-up of the electronic states", "method": {"name": "r²SCAN, with Löwdin's projections of the states", "program": "our DFT code", "known_error": "In our tests on 61 crystals, our DFT code and VASP agreed within 0.05 eV on a centre and 1 point on a share nine times in ten, but another choice of orbitals often changes a share by 10 to 60% of itself, and typically moves a centre by 0.1 eV, or by 0.3 for an early metal's d and 0.7 for a metal's p."}, "notes": ["Our DFT code projects the states on free atoms' orbitals, made orthogonal by Löwdin's method, and our own script averages over energy, so counts and shares are approximate.", "A shell's centre is the mean energy of the middle 80% of its filled states, over all its element's atoms, and its marks are the means around their 10% and 90% points. Its count includes its share of the bonds, so a formally empty shell has one too.", "The shares of the highest filled and the lowest empty state are means over any states that are degenerate with them. Those within 0.3 eV can differ, since a flatter band nearby can outweigh that state.", "In reality the 5f states of Th are much changed by spin–orbit coupling and by correlation, which are left out, so their figures are only a rough guide.", "The rest of the states lies in shells that aren't named, such as most elements' outer s, or in no orbital, as between the atoms. Most metals' empty p shells aren't projected on, so their neighbours' counts and shares take in part of that weight.", "The d shells of Pr and Th are wide enough to take in part of the neighbours' states, so their weight in the filled states can be too high.", "The f shell of Th is empty in the free atom, so its count is mixed in from other states, and its weight in the filled states depends much on the projection.", "r²SCAN puts the empty f levels of Th too low, so their share of the lowest empty states can be too high.", "These states are calculated without spin–orbit coupling, which would split Th 5f and Th 6d.", "The remaining notes are on the crystal's structure and ground state.", "Pr is calculated as trivalent, with its 4f electrons held in the core, so their moment and levels are left out. Its PAW file is pslibrary's, regenerated with an added f projector that was set by agreement with VASP.", "The gap in r²SCAN is typically 20 to 30% too narrow, by our tests.", "The ground state's values with spin–orbit coupling are our DFT code's without it, plus the changes that VASP finds in r²SCAN, since our DFT code can't add it with our PAW files that hold 4f electrons in the core."], "values": {"filled_shells": {"Pr 5d": {"electrons_per_atom": 1.7, "centre_eV": null, "lower_mark_eV": null, "upper_mark_eV": -1.1}, "Th 6d": {"electrons_per_atom": 2.3, "centre_eV": null, "lower_mark_eV": null, "upper_mark_eV": -1.1}, "Th 5f": {"electrons_per_atom": 0.7, "centre_eV": -1.46, "lower_mark_eV": -5.2, "upper_mark_eV": -0.3}, "S 3p": {"electrons_per_atom": 4.6, "centre_eV": -1.98, "lower_mark_eV": -3.5, "upper_mark_eV": -0.6}}, "shares_within_0.3_eV_of_the_valence_band_top_percent": {"S 3p": 86, "Th 5f": 6, "Pr 5d": 3, "Th 6d": 2, "the rest": 3}, "shares_within_0.3_eV_of_the_conduction_band_bottom_percent": {"Pr 5d": 72, "S 3p": 10, "Th 5f": 5, "Th 6d": 5, "the rest": 8}, "shares_of_the_highest_filled_state_percent": {"S 3p": 90, "Th 5f": 5, "Pr 5d": 2, "Th 6d": 1, "the rest": 2}, "shares_of_the_lowest_empty_state_percent": {"Pr 5d": 75, "S 3p": 8, "Th 5f": 5, "Th 6d": 4, "the rest": 8}}, "structure": {"cell": {"a": 12.16, "b": 8.294, "c": 7.618}, "sites": [["Pr", "8d", 0.1777, 0.0001, 0.0191], ["Th", "4c", 0.4913, 0.25, 0.0741], ["S", "4c", 0.2157, 0.25, 0.3005], ["S", "4c", 0.3138, 0.25, 0.8279], ["S", "4c", 0.4985, 0.25, 0.4566], ["S", "8d", 0.0996, 0.0415, 0.661]], "relaxed_in": "r²SCAN", "starting_structure": "a calculated one from the Materials Project"}, "ground_state": {"method": "r²SCAN", "program": "our DFT code", "energy_above_hull_meV_per_atom": 0, "magnetic_order_without_4f_moments": "none"}, "notes_on_the_results": {"notes": ["Part of Pr 5d lies far down, among the s bands, which pull its lower mark down to −10.5 eV, and can pull its centre too, which comes out at −3.10 eV, so neither is given as a value.", "Part of Th 6d lies far down, among the s bands, which pull its lower mark down to −11.6 eV, and can pull its centre too, which comes out at −3.78 eV, so neither is given as a value.", "Energies are from the valence-band top, and states are counted down to −12 eV, or −17 for Pr 5d, Th 6d and S 3p. A shell may have gaps between its marks, so its centre is a mean and needn't be a level. Weight in a distant band can pull a mark far out, and the centre too."]}, "run_times": {"this_property": ["Our DFT code, r²SCAN single point with density of states (32 atoms, 36 k-points, 280-point k-mesh for the density of states): 88 s on 16 vCPUs (AMD EPYC)."]}}